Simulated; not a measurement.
{"material": "amorphous Si₅₈Ca₄₂ oxynitride with 18% N", "nominal_atomic_percent": {"Ca": 17.15, "N": 10.65, "O": 48.52, "Si": 23.68}, "how_its_cells_were_made": "The learned potential PET-MAD-S 1.6 cooled 6 melts of about 100 atoms (starting temperature 3700 to 4200 K) at 82 to 93 K/ps, with its pressure corrected to DFT's, to 45% of their starting temperature, and then to 300 K in a few ps. VASP, in r²SCAN+rVV10 without spin, then relaxed each glass's atoms and volume at 0 K. Springs kept the hot anions from pairing. So fast a quench leaves more disorder than a real glass has, and the composition may really crystallise or unmix.", "cells": 6, "density": {"method": "The volume that VASP's r²SCAN+rVV10 gave after the learned potential's quench.", "known_error": "It was 4% from the measured density (root mean square) in 45 oxide glasses and dense films.", "g_per_cm3": 2.82}, "thermal_conductivity": {"method": "Calculated by the harmonic theory of Allen and Feldman, in r²SCAN+rVV10 without spin, by our plane-wave PAW DFT code. That relaxed each cell's atoms again at its volume, to 0.003 eV/Å, and found its force constants by perturbation theory, at 500 eV and Γ. They were interpolated to 4×4×4 wavevectors, with the long-ranged forces of the Born charges. A mode's diffusivity sums its couplings to the others by the heat flux, and we gave that sum's delta function a Gaussian's standard deviation of 1.2 to 1.4 meV, which is four spacings of the lower half of the modes. The modes have Bose–Einstein statistics, and the structure is frozen at every temperature. Anharmonicity, the long free paths of sound waves, any electrons' heat and a film's interfaces are left out.", "known_error": "It usually reads low, and it failed its check on films. For about 55 bulk oxide glasses at room temperature, it gave a median 0.8 of the measured value, and 0.65 to 1.1 for eight in ten. About a quarter of those were measured as diffusivities, which we multiplied by our own heat capacities. For 19 oxide and nitride films the median was 0.8 too, but that range was 0.5 to 1.6, and it predicted the changes between one laboratory's films no better than assuming none. In–Zn and In–Ga–Zn oxides read 0.45 to 0.75, and no oxide of Hf or Zr could be checked. Other temperatures are nearly unchecked, and the cold values can be much lower still, as Si₃N₄'s was at 100 K.", "numerical_tests": "In tests on three to fourteen oxide cells each, other k-points, a higher cutoff or HSE06 moved the value at 300 K by under 2%. Twice the atoms moved Al₂O₃'s by 2%, and SiO₂'s by −1 ± 8%. VASP's force constants, with our own sum, agreed within 3% in two cells.", "at_300_k_w_per_m_k": 0.875, "its_standard_error_over_the_cells": 0.03, "by_cell_at_300_k_w_per_m_k": {"1": 0.988, "2": 0.807, "3": 0.874, "4": 0.885, "5": 0.825, "6": 0.871}, "thermal_diffusivity_at_300_k_mm2_per_s": 0.428, "by_temperature_w_per_m_k": {"100 K": 0.461, "150 K": 0.632, "200 K": 0.743, "250 K": 0.82, "300 K": 0.875, "400 K": 0.947, "500 K": 0.991, "600 K": 1.02}}, "minimum_thermal_conductivity": {"method": "Cahill and Pohl's formula, for comparison, with the speeds of sound from Voigt's averages of VASP's r²SCAN+rVV10 elastic constants. For those a learned potential proposed how the ions follow a strain.", "known_error": "For about 75 oxides and nitrides, the value at 300 K was a median 1.0 times the measured one, and 0.7 to 1.6 for eight in ten. Such cells' Young's moduli average about a fifth under the measured ones, so the speeds are probably a tenth low.", "longitudinal_and_transverse_speeds_km_per_s": [6.47, 3.5], "at_300_k_w_per_m_k": 1.1, "at_high_temperature_w_per_m_k": 1.3}, "thermodynamics": {"method": "Our harmonic sums over the same r²SCAN+rVV10 modes of our DFT code, at constant volume.", "known_error": "They weren't checked against measurements. They leave out anharmonicity, expansion, the glass transition and the configurational entropy.", "heat_capacity_j_per_g_k": {"100 K": 0.275, "150 K": 0.428, "200 K": 0.549, "250 K": 0.646, "300 K": 0.723, "400 K": 0.834, "500 K": 0.906, "600 K": 0.954}, "vibrational_entropy_at_300_k_j_per_k_and_mole_of_atoms": 16.1, "zero_point_energy_mev_per_atom": 89.1}, "vibrations": {"method": "Our sums over the same harmonic r²SCAN+rVV10 modes and Allen–Feldman diffusivities of our DFT code, with the cells pooled. A participation ratio is 1 where all atoms share a mode's energy equally.", "known_error": "They weren't checked against measurements. In four cells of various glasses, VASP's wavenumbers agreed within about 5 cm⁻¹ (root mean square). So small a cell describes the lowest band poorly, and overstates a localised mode's participation ratio.", "columns": ["per cent of the modes", "their mean diffusivity in mm²/s", "per cent of the conductivity at 300 K", "their mean participation ratio at Γ", "per cent of the infrared intensity at Γ, by the Born charges of every cell"], "by_wavenumber_per_cm": {"0 to 100": [5.6, 0.877, 17.0, 0.34, 0.8], "100 to 200": [15.7, 0.609, 32.3, 0.37, 3.7], "200 to 300": [16.0, 0.457, 23.0, 0.41, 7.0], "300 to 400": [13.1, 0.311, 11.5, 0.42, 6.5], "400 to 500": [11.8, 0.292, 8.4, 0.42, 11.0], "500 to 600": [7.3, 0.228, 3.5, 0.35, 5.0], "600 to 700": [4.8, 0.139, 1.1, 0.25, 3.1], "700 to 800": [4.6, 0.113, 0.7, 0.18, 6.2], "800 to 900": [4.8, 0.095, 0.5, 0.12, 14.4], "900 to 1000": [7.9, 0.17, 1.0, 0.17, 22.9], "1000 to 1100": [5.5, 0.212, 0.7, 0.15, 12.3], "1100 to 1200": [2.3, 0.135, 0.1, 0.06, 5.2], "1200 to 1300": [0.6, 0.058, 0.0, 0.02, 2.0]}}, "dielectric_response": {"method": "Perturbation theory in r²SCAN+rVV10 by our DFT code, on a shifted 2×2×2 mesh, with the ions' part from the harmonic modes at Γ. One soft mode can dominate that part in a cell, so these are medians over every cell.", "known_error": "These weren't themselves checked against measurements. In 356 oxide cells both constants were a median 2% above those of a method in VASP, whose static constant erred by about 25% against measured oxides. That one was 1.6 to 1.8 times too high for five of nine films with much La or Zr, and only 0.4 to 0.6 of the four highest measured constants, those of Nb₂O₅, SrTa₂O₆, LaLuO₃ and a bismuth borate.", "electronic_dielectric_constant": 2.9, "static_dielectric_constant": 8.99, "mean_born_charges_e": {"Ca": 2.37, "N": -2.14, "O": -1.86, "Si": 3.04}}, "run_times": ["r²SCAN+rVV10 relaxation, perturbation theory with a field and Allen–Feldman sums in our DFT code, 6 runs (96 to 105 atoms): 327 to 486 s each on 16 vCPUs (AMD EPYC)."]}